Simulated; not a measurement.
{"formula": "PtPo", "space_group": "R-3m", "property": "band gap", "method": {"name": "HSE06, without phonons or spin–orbit coupling", "program": "dft", "known_error": "In our tests HSE06 closed several narrow gaps, of up to 0.3 eV, and an optical one of 0.75 eV. A zero can also be false where the real crystal has a lower symmetry."}, "notes": ["The calculation keeps the crystal's symmetry, so it could miss a gap that needs orbitals or charges to order, or atoms to pair.", "The remaining notes are on the crystal's structure and ground state.", "Nearly all the compounds of Po from which the hull is built are copies of like elements' compounds, so a missing competing phase is likelier than usual."], "values": {"band_gap_eV": 0.0, "band_gap_with_spin_orbit_eV": null}, "structure": {"cell": {"a": 4.057, "c": 20.884}, "sites": [["Pt", "6c", 0, 0, 0.1342], ["Po", "6c", 0, 0, 0.4031]], "relaxed_in": "r²SCAN+rVV10", "starting_structure": "a guess, made by putting other elements into another crystal's structure, with its cell estimated from like compounds, by learned potentials and a fit to DFT's volumes"}, "ground_state": {"method": "r²SCAN+rVV10", "program": "dft", "energy_above_hull_meV_per_atom": 0, "band_gap_eV": 0.0, "band_gap_with_spin_orbit_eV": 0.0, "magnetic_order": "none"}, "notes_on_the_results": {"notes": ["HSE06 with spin–orbit coupling wasn't run, since so plain a metal would have no gap with it either."]}, "run_times": {"this_property": ["HSE06 single point with band energies (4 atoms, 196 k-points, bands at 5 k-points): 49 s on 16 vCPUs (Intel Xeon)."]}}